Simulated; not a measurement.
{"formula": "Sr3Pd2P3", "space_group": "Cmcm", "property": "electric field gradients and quadrupole couplings", "method": {"name": "r²SCAN", "program": "dft", "known_error": "In our tests on 74 crystals, 83 quadrupole couplings of various elements lay typically 10% from the measured ones, and within 25% four times in five, though small ones can be far off."}, "notes": ["The gradients are for atoms at rest. Vzz is the tensor's principal value of largest size. A coupling is the size of eQVzz/h, for the isotope's tabulated quadrupole moment Q (Stone, IAEA, INDC(NDS)-0833, 2021). A site's number counts its element's sites in the structure's order."], "caution": "Some of these results are doubtful; see the notes after them.", "values": {"sites": {"Sr1": {"Vzz_1e21_V_per_m2": -4.24, "asymmetry": 0.39, "Vzz_axis": "along c (towards a neighbouring P)", "isotope": "87Sr", "quadrupole_coupling_size_MHz": 31.2, "highest_NQR_line_MHz": 5.14}, "Sr2": {"Vzz_1e21_V_per_m2": -3.55, "asymmetry": 0.19, "Vzz_axis": "at 36° to its shortest bond (to P)", "isotope": "87Sr", "quadrupole_coupling_size_MHz": 26.2, "highest_NQR_line_MHz": 4.35}, "Pd": {"Vzz_1e21_V_per_m2": null}, "P1": {"Vzz_1e21_V_per_m2": -2.07, "asymmetry": 0.67}, "P2": {"Vzz_1e21_V_per_m2": 6.87, "asymmetry": 0.97}}}, "structure": {"cell": {"a": 4.235, "b": 11.069, "c": 15.521}, "sites": [["Sr", "4c", 0, 0.057, 0.25], ["Sr", "8f", 0, 0.3486, 0.0945], ["Pd", "8f", 0, 0.3642, 0.6169], ["P", "4c", 0, 0.7647, 0.25], ["P", "8f", 0, 0.0692, 0.0528]], "relaxed_in": "r²SCAN", "starting_structure": "a calculated one from the Alexandria database"}, "ground_state": {"method": "r²SCAN", "program": "dft", "energy_above_hull_meV_per_atom": 34, "magnetic_order": "none"}, "notes_on_the_results": {"notes": ["In 10²¹ V/m², Vzz comes out as +15.7 (asymmetry 0.41) at Pd. That isn't given as a value, since it's what is left of large parts that cancel, on which our codes have disagreed.", "At P1 and P2, a coarser mesh of k-points may change the gradient by up to a quarter, or by 0.04 × 10²¹ V/m² where it is small.", "Where the asymmetry is near 1, Vzz's sign and axis say little."]}, "run_times": {"this_property": ["r²SCAN single point with electric field gradients, 2 runs (16 atoms): 12 s (288 k-points) and 20 s (576 k-points) on 16 vCPUs (AMD EPYC)."]}}